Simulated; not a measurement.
{"formula": "YNi2Al", "space_group": "R-3m", "property": "Bader charges", "method": {"name": "r²SCAN, with Bader's analysis of the density", "program": "our DFT code", "known_error": "In our tests on over 100 crystals, our DFT code's and VASP's mean charges of an element differed by 0.01 e in the median, and by about 0.3 e at most, in perchlorates, where our DFT code's match a calculation with all the electrons."}, "notes": ["A Bader charge is not an oxidation state: in a salt it's usually smaller, and in an alloy it also counts how the atoms share the space.", "Our own script averages the atoms' charges, and gives any maximum of the density on a bond between two like atoms of a non-metal or metalloid to those atoms.", "Electrons between the atoms, as in an electride, count as an atom's unless the density has a maximum there."], "caution": "The crystal's structure or ground state is in some doubt; see the notes after the results.", "structure": {"cell": {"a": 4.12, "c": 13.633}, "sites": [["Y", "3a", 0, 0, 0], ["Ni", "6c", 0, 0, 0.2002], ["Al", "3b", 0, 0, 0.5]], "relaxed_in": "r²SCAN", "starting_structure": "a calculated one from the Alexandria database"}, "values": {"mean_charges_e": {"Y": 1.66, "Ni": -1.59, "Al": 1.52}, "mean_basin_volumes_Å3": {"Y": 15.8, "Ni": 20.8, "Al": 9.4}}, "ground_state": {"method": "r²SCAN", "program": "our DFT code", "energy_above_hull_meV_per_atom": 22, "magnetic_order": "none"}, "notes_on_the_results": {"notes": ["The remaining notes are on the crystal's structure and ground state.", "Another structure of this formula, one built by analogy with a form of YPd₂Al, in space group P6_3/mmc, lies 16 meV per atom below the crystal."]}, "run_times": {"this_property": ["Our DFT code, r²SCAN single point with Bader charges (4 atoms, 3,584 k-points): 20 s on 4 vCPUs (AMD EPYC)."]}}